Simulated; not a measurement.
{"formula": "NaSr3RuO6", "space_group": "R-3c", "property": "band gap and magnetic moments under pressure", "method": {"name": "r²SCAN, from cells of slightly less and more volume with the shape and atoms relaxed, at 0 K", "program": "dft", "known_error": "In our tests of r²SCAN on nine mostly stiff crystals without moments, the gap's dE/d ln V was on average 1.0 eV from the measured one and its dE/dP 7 meV per GPa, though a soft crystal's error per GPa can be many times that, and those tests say nothing of a magnet's slopes."}, "notes": ["The remaining notes are on the crystal's structure and ground state.", "r²SCAN can choose the wrong magnetic order, or give one to a crystal that really has none."], "caution": "Some of these results are doubtful; see the notes after them.", "structure": {"cell": {"a": 9.632, "c": 11.511}, "sites": [["Na", "6a", 0, 0, 0.25], ["Sr", "18e", 0.3581, 0, 0.25], ["Ru", "6b", 0, 0, 0], ["O", "36f", 0.0229, 0.1774, 0.4005]], "relaxed_in": "r²SCAN", "starting_structure": "a measured one from the Crystallography Open Database"}, "values": {"gap_slope_with_pressure_meV_per_GPa": -8.9, "gap_slope_with_log_volume_eV": 0.93, "least_direct_gap_slope_with_log_volume_eV": 0.89, "log_moment_slope_with_log_volume": 0.1, "hydrostatic_bulk_modulus_GPa": 104}, "ground_state": {"method": "r²SCAN", "program": "dft", "energy_above_hull_meV_per_atom": 0, "band_gap_eV": 1.63, "magnetic_order": "antiferromagnetic"}, "notes_on_the_results": {"notes": ["With 2% less and more volume (steps of 0.02 in ln V), and the shape and atoms relaxed, in the same magnetic order, the pressure changes by +2.18 and −2.00 GPa, which is a bulk modulus of 104 GPa. Each 1% of volume changes a by 0.32% and c by 0.36%.", "The r²SCAN gap changes by −19 meV when squeezed and by +18 meV when stretched, so dE/d ln V is 0.93 eV and dE/dP is −8.9 meV per GPa.", "The least direct gap changes by −18 meV when squeezed and by +17 meV when stretched, so its dE/d ln V is 0.89 eV and its dE/dP is −8.5 meV per GPa.", "The integral of the spin density's size, which is 0.28 μB per atom, changes by −0.21% when squeezed and by +0.20% when stretched, so d ln m/d ln V is 0.10.", "A slope of under 1 eV in the volume is within the method's error, so even its sign is unsure.", "The remaining notes are on the crystal's structure and ground state.", "Without a U, the gap in r²SCAN of a compound with moments on an open d shell can be several times too narrow.", "The ground state leaves out spin–orbit coupling, which is strong on Ru, and can change or remove the moments, and with them the order and any gap."]}, "run_times": {"this_property": ["r²SCAN relaxation in a fixed cell, 5 runs (22 atoms, 128 k-points, spin-polarised): from 17 s (1 step) to 31 s (4 steps) on 16 vCPUs (AMD EPYC), summing to 2.0 min.", "r²SCAN single point with band energies, 3 runs (22 atoms, 128 k-points, bands at 28 k-points, spin-polarised): 19 to 21 s each on 16 vCPUs (AMD EPYC), summing to 59 s.", "Together these used 47 vCPU-minutes."]}}